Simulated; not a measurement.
{"formula": "Ca2Ni3Ga5", "space_group": "Ibam", "property": "magnetic ground state among collinear orders", "method": {"name": "r²SCAN", "program": "dft", "known_error": "On metals of V to Ni other than oxides and halides in our tests, it told rightly whether a magnet has a net moment or is an antiferromagnet in 82 of 96, made strong magnets' net moments 14% too large on average, and gave moments to 13 of 22 that have no magnetic order. Its competing phases and elements may have used any of our builds. Put on one zero, their energies agreed within 0.13 meV per atom in nine of ten, but about one magnetic run in fifty ended in another state."}, "notes": ["The moments are spins alone, and a site's is that within a sphere whose radius is about 0.4 of its atom's shortest bond.", "A label such as Ni1 counts that element's sites, in the structure's order.", "The polarisation is averaged over about 0.1 eV.", "Moments that are too large can reverse the polarisation's sign, as they do in iron.", "In our tests r²SCAN made most magnetic metals' net moments too large, a few by over half. A weak moment can be several times too large, and even a large one may not be real."], "caution": "Some of these results are doubtful; see the notes after them.", "values": {"magnetic_order": "ferromagnetic", "kind_of_order_is_decided_in_this_method": false, "net_moment_μB_per_formula_unit": 0.1, "magnetisation_T": 0.007, "site_moments_μB": {"Ni1": 0.12}, "spin_polarisation_at_fermi_level_percent": 3, "list_of_orders": [{"order": "parallel spins", "energy_meV_per_magnetic_atom": 0}, {"order": "no moments", "energy_meV_per_magnetic_atom": 0.7}]}, "structure": {"cell": {"a": 9.756, "b": 12.294, "c": 5.56}, "sites": [["Ca", "8j", 0.2257, 0.3567, 0], ["Ni", "4a", 0, 0, 0.25], ["Ni", "8j", 0.0892, 0.6441, 0], ["Ga", "4b", 0.5, 0, 0.25], ["Ga", "8g", 0, 0.2104, 0.25], ["Ga", "8j", 0.1727, 0.0888, 0]], "relaxed_in": "r²SCAN", "starting_structure": "a calculated one from the Alexandria database"}, "ground_state": {"method": "r²SCAN", "program": "dft", "energy_above_hull_meV_per_atom": 35}, "notes_on_the_results": {"notes": ["By their coarse meshes of k-points, the list's energies can be several meV off.", "The magnetic order is undecided, since the lowest states are too close to rank with confidence. The values are for one of them. DFT often gives a metal weak moments that the real one lacks, so this one's may not be real.", "This is the lowest state found from six collinear starts. The list's distances and energies, per magnetic atom, are from rougher runs with fewer k-points, on the structure relaxed from parallel spins. With the two compared states relaxed and with the full k-points, the best other state lies 0.3 meV per magnetic atom higher. The atoms that count as magnetic here are 1/3 of the Ni."]}}